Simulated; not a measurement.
{"formula": "Zr4BiSbAs2", "space_group": "P-6m2", "property": "electric field gradients and quadrupole couplings", "method": {"name": "r²SCAN", "program": "dft", "known_error": "In our tests on 74 crystals, 83 quadrupole couplings of various elements lay typically 10% from the measured ones, and within 25% four times in five, though small ones can be far off."}, "notes": ["The gradients are for atoms at rest. Vzz is the tensor's principal value of largest size. A coupling is the size of eQVzz/h, for the isotope's tabulated quadrupole moment Q (Stone, IAEA, INDC(NDS)-0833, 2021, and for Bi arXiv:2503.19488). A site's number counts its element's sites in the structure's order. The gradients are calculated with harder PAW data than usual, which can change the gradients at elements other than Bi by about a tenth.", "Spin–orbit coupling is left out, which can move the gradients at and beside Bi and Sb. In our tests it moved some heavy elements' by next to nothing, and Bi's in Bi₂Se₃ by over half.", "At Zr1, Zr2, Sb and As, a coarser mesh of k-points may change the gradient by up to a quarter, or by 0.04 × 10²¹ V/m² where it is small."], "structure": {"cell": {"a": 3.95, "c": 13.48}, "sites": [["Zr", "2g", 0, 0, 0.3591], ["Zr", "2h", "1/3", "2/3", 0.1481], ["Bi", "1a", 0, 0, 0], ["Sb", "1d", "1/3", "2/3", 0.5], ["As", "2i", "2/3", "1/3", 0.2529]], "relaxed_in": "r²SCAN", "starting_structure": "a calculated one from the Open Quantum Materials Database"}, "values": {"sites": {"Zr1": {"Vzz_1e21_V_per_m2": -2.6, "asymmetry": 0.0, "isotope": "91Zr", "quadrupole_coupling_size_MHz": 11.1, "highest_NQR_line_MHz": 3.32}, "Zr2": {"Vzz_1e21_V_per_m2": -1.71, "asymmetry": 0.0, "isotope": "91Zr", "quadrupole_coupling_size_MHz": 7.28, "highest_NQR_line_MHz": 2.19}, "Bi": {"Vzz_1e21_V_per_m2": -11.7, "asymmetry": 0.0, "Vzz_axis": "along c", "isotope": "209Bi", "quadrupole_coupling_size_MHz": 120, "highest_NQR_line_MHz": 19.9}, "Sb": {"Vzz_1e21_V_per_m2": -4.66, "asymmetry": 0.0, "isotope": "121Sb", "quadrupole_coupling_size_MHz": 61.1, "highest_NQR_line_MHz": 18.3}, "As": {"Vzz_1e21_V_per_m2": 1.44, "asymmetry": 0.0, "isotope": "75As", "quadrupole_coupling_size_MHz": 10.9, "highest_NQR_line_MHz": 5.43}}}, "ground_state": {"method": "r²SCAN", "program": "dft", "energy_above_hull_meV_per_atom": 0, "magnetic_order": "none"}, "notes_on_the_results": {"notes": ["By Löwdin's projections, Bi's p orbital along the axis of Vzz holds 1.28 electrons, and the two across it 1.21 each on average. These counts move charge from anions to cations, so they compare only between sites with like neighbours, and to about 0.03 electron. In our tests an imbalance of under 0.2 electron followed the gradient poorly."]}, "run_times": {"this_property": ["r²SCAN single point with electric field gradients (8 atoms, 2,646 k-points, 800 eV cutoff): 48 s on 16 vCPUs (AMD EPYC).", "r²SCAN single point with electric field gradients (8 atoms, 1,280 k-points, 800 eV cutoff): 95 s on 4 vCPUs (AMD EPYC).", "r²SCAN single point (8 atoms, 676 k-points): 26 s on 4 vCPUs (AMD EPYC).", "Together these used 21 vCPU-minutes."]}}